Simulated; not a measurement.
{"formula": "Pr2TiO5", "space_group": "Pnma", "property": "relaxed structure and formation energy", "method": {"name": "r²SCAN", "program": "our DFT code", "known_error": "On compounds of trivalent lanthanides with 4f in the core in our tests, it missed measured volumes by 1.5% and five formation enthalpies by 0.1 eV per atom on average. Its competing phases and elements may have used any of our builds. Put on one zero, their energies agreed within 0.13 meV per atom in nine of ten, but about one magnetic run in fifty ended in another state."}, "notes": ["A learned potential took the relaxation's first steps, and DFT finished it. No distortion of lower symmetry was looked for, except any that an order of spins or orbitals brings, so the crystal may be unstable against one.", "The hull is built from a list of measured and predicted phases of these elements, in the same method. Most of those were relaxed by a learned potential and then loosely by DFT, which in a few left the potential's cell as it was.", "A label such as Pr1 counts that element's sites, in the structure's order.", "The formation energy is relative to double hcp Pr, ω-Ti (lower in r²SCAN than its usual form) and O₂ molecules.", "Our list of phases has no other structure of this formula, so none was compared.", "Pr is calculated as trivalent, with its 4f electrons held in the core, so their moment and levels are left out. Its PAW file is pslibrary's, regenerated with an added f projector that was set by agreement with VASP.", "Holding 4f in the core leaves false steps in formation energy from one lanthanide to the next. In our tests against measurement, and relative to La₂O₃, the sesquioxides in plain r²SCAN are bound too weakly by 0.4 eV for each Pr, 0.25 for Nd and 0.1 for Sm, and too strongly by up to 0.1 for Tb to Er and 0.2 for Tm. Gd's and Lu's, with 4f in the valence, are 0.15 and 0.2 too weak on that scale. The steps are smaller in alloys. The energy above the hull mostly cancels these steps. A frozen 4f shell overstates the lanthanides' contraction. In our r²SCAN tests against measured cells, insulators' volumes were typically 2% too large with Pr or Nd and 1 to 2% too small with Dy to Tm, against 0.5% too large with Y, La or Lu. Pr's filled 4f level can really lie above the anions' bands, and narrow the gap greatly. Pr₂O₃'s measured optical gap is 3.9 eV (quoted by Boust et al., arXiv:2110.00400), while in our test HSE06 gave 5.3 with Pr's 4f shell frozen.", "The gap in r²SCAN is usually too narrow, unless a real 4f level lies inside it."], "structure": {"cell": {"a": 10.866, "b": 3.878, "c": 11.531}, "sites": [["Pr", "4c", 0.1031, 0.25, 0.2186], ["Pr", "4c", 0.138, 0.25, 0.5562], ["Ti", "4c", 0.1852, 0.25, 0.8744], ["O", "4c", 0.0264, 0.25, 0.8392], ["O", "4c", 0.2229, 0.25, 0.0338], ["O", "4c", 0.2641, 0.25, 0.3772], ["O", "4c", 0.2695, 0.25, 0.7299], ["O", "4c", 0.4907, 0.25, 0.1036]], "relaxed_in": "r²SCAN", "before_relaxation": {"source": "a calculated one from the Materials Project", "space_group": "Pnma", "cell": {"a": 10.868, "b": 3.875, "c": 11.499}, "sites": [["Pr", "4c", 0.1021, 0.25, 0.2184], ["Pr", "4c", 0.1375, 0.25, 0.5572], ["Ti", "4c", 0.1865, 0.25, 0.8744], ["O", "4c", 0.0272, 0.25, 0.8379], ["O", "4c", 0.2235, 0.25, 0.0346], ["O", "4c", 0.2628, 0.25, 0.3772], ["O", "4c", 0.2712, 0.25, 0.7294], ["O", "4c", 0.4906, 0.25, 0.1033]]}}, "values": {"formation_energy_eV_per_atom": -3.588, "energy_above_hull_meV_per_atom": 0, "band_gap_eV": 3.87, "gap_is_direct": false, "least_direct_gap_eV": 4.0, "density_g_per_cm3": 5.6, "volume_Å3_per_atom": 15.19, "magnetic_order_without_4f_moments": "none", "dimensions_of_bonding": 3, "is_polar": false, "nearest_neighbours_Å": {"Ti–O": 1.77, "Pr–O": 2.39}, "neighbours": {"Pr1 and Pr2": "7 O at 2.39 to 2.53 Å", "Ti": "5 O at 1.77 to 2.02 Å [TiO₅ square pyramid]", "O1": "1 Ti at 1.77 Å and 2 Pr at 2.49 Å", "O2 and O4": "1 Ti at 1.88 to 1.90 Å and 3 Pr at 2.39 to 2.50 Å", "O3": "2 Ti at 2.02 Å (148° apart) and 2 Pr at 2.48 and 2.53 Å", "O5": "4 Pr (1 at 2.39, 1 at 2.44 and 2 at 2.45 Å)"}, "shortest_distances_of_other_pairs_Å": {"Pr–Ti": 3.44, "Pr–Pr": 3.8, "Ti–Ti": 3.88}, "lowest_mixture_of_other_formulas": [{"formula": "Pr2Ti2O7", "space_group": "P2_1", "share_of_atoms": 0.688, "formation_energy_eV_per_atom": -3.574, "structure_is_from": "the Materials Project"}, {"formula": "Pr2O3", "space_group": "Ia-3", "share_of_atoms": 0.312, "formation_energy_eV_per_atom": -3.548, "structure_is_from": "the Materials Project"}], "energy_above_that_mixture_meV_per_atom": -22}, "notes_on_the_results": {"notes": ["Through its 7 O, Pr1 shares edges with 5 Pr and 2 Ti, and corners with 2 Pr and 3 Ti. Through its 7 O, Pr2 shares edges with 7 Pr and 2 Ti, and corners with 2 Pr and 1 Ti. Through its 5 O, Ti shares edges with 4 Pr, and corners with 4 Pr and 2 Ti (Ti–O–Ti 148°).", "The relaxed crystal is itself among the listed phases, one from the Materials Project, and the Materials Project or the COD lists a sample in its space group.", "No moments survive from a start with parallel spins.", "The band gap is indirect, from a point near k = (0.46, 0.36, 0) to Γ. The least direct gap lies at Γ. Here k is in the reciprocal axes of the conventional cell."]}, "run_times": {"relaxation_and_ground_state": ["The learned potential PET-OMat, first guess at the structure, which DFT may not use (32 atoms): 17 s on 4 vCPUs (AMD EPYC).", "Our DFT code, r²SCAN single point (32 atoms, 20 k-points, spin-polarised): 42 s on 4 vCPUs (AMD EPYC).", "Our DFT code, r²SCAN single point (32 atoms, 90 k-points): 25 s on 16 vCPUs (AMD EPYC).", "Our DFT code, r²SCAN relaxation (32 atoms, 20 k-points, 6 steps): 14 s on 16 vCPUs (AMD EPYC).", "Our DFT code, r²SCAN single point with band energies, 3 runs (32 atoms, 20 k-points): from 11 s (bands at 14 k-points) to 17 s (bands at 59 k-points) on 16 vCPUs (AMD EPYC), summing to 40 s.", "Together these used 25 vCPU-minutes."]}}